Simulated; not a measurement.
{"formula": "Fe3Al2Si3O12", "space_group": "Cc", "property": "a first look at the mean thermal expansion and, from orthorhombic up, each axis's", "method": {"name": "quasi-harmonic phonons in a learned potential, starting from the crystal as relaxed in r²SCAN+U (U = 2.5 eV on Fe)", "program": "the learned potential PET-OMat", "settings": {"potential": "PET-OMat"}, "run_in": "PET-OMat", "by_quantity": ["bulk modulus: PET-OMat, Reuss's bound at 300 K, on a structure that the potential relaxed and DFT didn't", "Grüneisen parameter, linear thermal expansion: PET-OMat, quasi-harmonic to first order, on a structure that the potential relaxed and DFT didn't, at 300 K", "heat capacity: PET-OMat, quasi-harmonic to first order, at constant pressure, on a structure that the potential relaxed and DFT didn't, at 300 K", "mean linear thermal expansion: PET-OMat, quasi-harmonic to first order, on a structure that the potential relaxed and DFT didn't"], "in_general": "The potential, not DFT, relaxes the crystal, whose phonons are calculated with it pulled and pushed. Grüneisen's relation gives the expansion, at the volume of 0 K. A potential's phonons can change erratically with strain. Which axis expands most is often wrong. The potential gives the forces and stresses. Our own scripts relax the crystal and take its compliance and force constants by finite differences, phonopy interpolates those, and the scripts sum over the modes.", "caveats": ["This first-order formula was chosen here over the full quasi-harmonic one because it matched measured expansions better, and this crystal may have been among those compared."]}, "structure": {"cell": {"a": 16.314, "b": 11.537, "c": 11.535, "beta": 134.99}, "sites": [["Fe", "4a", 0, 0.0018, 0], ["Fe", "4a", 0.0002, 0.4979, 0.2502], ["Fe", "4a", 0.123, 0.2524, 0.2493], ["Fe", "4a", 0.2464, 0.375, 0.6198], ["Fe", "4a", 0.2509, 0.1249, 0.125], ["Fe", "4a", 0.3731, 0.2479, 0.9995], ["Al", "4a", 0.2479, 0.0009, 0.373], ["Al", "4a", 0.2488, 0.4985, 0.8726], ["Al", "4a", 0.4965, 0.2512, 0.8723], ["Al", "4a", 0.499, 0.2497, 0.3744], ["Si", "4a", 0.123, 0.2495, 0.7472], ["Si", "4a", 0.2474, 0.125, 0.6235], ["Si", "4a", 0.2483, 0.375, 0.1239], ["Si", "4a", 0.373, 0.2504, 0.4973], ["Si", "4a", 0.4971, 0.0003, 0.9971], ["Si", "4a", 0.4969, 0.4997, 0.2469], ["O", "4a", 0.0324, 0.1994, 0.5598], ["O", "4a", 0.0327, 0.2982, 0.7548], ["O", "4a", 0.0447, 0.4024, 0.453], ["O", "4a", 0.0464, 0.0972, 0.8874], ["O", "4a", 0.0947, 0.0486, 0.2544], ["O", "4a", 0.0952, 0.4531, 0.1863], ["O", "4a", 0.1502, 0.2163, 0.4777], ["O", "4a", 0.1505, 0.2855, 0.076], ["O", "4a", 0.1983, 0.0338, 0.6712], ["O", "4a", 0.2003, 0.4657, 0.9779], ["O", "4a", 0.2125, 0.3471, 0.7864], ["O", "4a", 0.2144, 0.1526, 0.8874], ["O", "4a", 0.2813, 0.3477, 0.4532], ["O", "4a", 0.2829, 0.1527, 0.3581], ["O", "4a", 0.296, 0.0347, 0.5741], ["O", "4a", 0.2984, 0.4656, 0.2707], ["O", "4a", 0.3449, 0.2151, 0.7704], ["O", "4a", 0.3453, 0.2831, 0.173], ["O", "4a", 0.4001, 0.0489, 0.9914], ["O", "4a", 0.4002, 0.4488, 0.0601], ["O", "4a", 0.4467, 0.4026, 0.7862], ["O", "4a", 0.4489, 0.0975, 0.3583], ["O", "4a", 0.4637, 0.2025, 0.686], ["O", "4a", 0.4643, 0.2995, 0.4918]], "relaxed_in": "r²SCAN+U (U = 2.5 eV on Fe)", "starting_structure": "a measured one from the Crystallography Open Database"}, "values": {"mean_linear_thermal_expansion_at_300_K_by_a_learned_potential_in_10⁻⁶/K": 11.6, "mean_linear_thermal_expansion_from_300_to_1000_K_by_a_learned_potential_in_10⁻⁶/K": 13.5, "mean_Grüneisen_parameter_at_300_K_by_a_learned_potential": 1.85, "thermal_pressure_coefficient_at_300_K_by_a_learned_potential_in_MPa/K": 5.33, "Reuss_bulk_modulus_at_300_K_by_a_learned_potential_in_GPa": "148.5 (and 159.3 at 0 K without vibrations)", "heat_capacity_at_constant_pressure_at_300_K_by_a_learned_potential_in_J/(K·mol_of_atoms)": 17.7, "thermal_expansion_along_a_at_300_K_by_a_learned_potential_in_10⁻⁶/K": 11.6, "thermal_expansion_along_b_at_300_K_by_a_learned_potential_in_10⁻⁶/K": 11.6, "thermal_expansion_along_c_at_300_K_by_a_learned_potential_in_10⁻⁶/K": 11.6}, "notes_on_the_results": {"notes": ["Thermal expansion, quasi-harmonic to first order, in the learned potential PET-OMat, which learned PBE. The potential itself relaxed the crystal, to 9.90 Å³ per atom and space group Ia-3d, and every value here is for that structure, which DFT didn't relax. The phonons are on a dense mesh, with the crystal pulled and pushed a little. It leaves out electrons, spins, defects, melting and other changes of phase, and any anharmonicity beyond the modes' shift with strain. PET-OMat learned the oxides and fluorides of Fe with a Hubbard U. PET-OMat takes no spins as input, and learned mostly from parallel ones.", "Structure as PET-OMat, and not DFT, relaxed it: {\"group\": \"Ia-3d\", \"cell\": {\"a\": 11.656}, \"sites\": [[\"Fe\", \"24c\", 0.125, 0, 0.25], [\"Al\", \"16a\", 0, 0, 0], [\"Si\", \"24d\", 0.375, 0, 0.25], [\"O\", \"96h\", 0.0341, 0.049, 0.6526]]} Neighbours: Fe has 8 O (4 at 2.25 and 4 at 2.40 Å). Al has 6 O at 1.91 Å [AlO₆ octahedron]. Si has 4 O at 1.65 Å [SiO₄ tetrahedron, angles 100 to 114°]. O has 1 Si at 1.65 Å, 1 Al at 1.91 Å (Si–O–Al 132°) and 2 Fe at 2.25 and 2.40 Å. The shortest Fe–Si distance is 2.91 Å, Fe–Al 3.26 Å, Al–Si 3.26 Å, Fe–Fe 3.57 Å and Si–Si 3.57 Å.", "At 300 K the mean linear coefficient is 11.6 × 10⁻⁶/K. The mean coefficient is 6.1 at 100 K, 9.8 at 200 K, 12.6 at 400 K, 13.2 at 500 K, 13.8 at 700 K, 14.2 at 1000 K and 14.3 at 1300 K, and averages 13.5 from 300 to 1000 K. The modes and the stiffness are kept as at 0 K, so a real crystal's coefficient usually rises further when hot.", "At 300 K the coefficient is the mean Grüneisen parameter, 1.85, times the heat capacity, 2.88 J/(K cm³), over three times the bulk modulus, 152.8 GPa by Reuss's bound, all at the volume that zero-point motion gives at 0 K. The first two multiply to the thermal pressure coefficient, by which the pressure rises at fixed volume: 5.33 MPa/K.", "The lowest third of the modes, at 183 cm⁻¹ on average and with 43% of their kinetic energy on Fe, have a Grüneisen parameter of 2.79, and add 7.8 × 10⁻⁶/K to the mean coefficient. For the middle third (388 cm⁻¹, 70% on O) those are 1.20 and 2.7, and for the highest (741 cm⁻¹, 70% on O) 0.91 and 1.1.", "Zero-point motion changes the static crystal's volume by +0.99%, and warming to 300 K by a further +0.66%. That takes the bulk modulus from the static crystal's 159.3 GPa to 148.5. The heat capacity at 300 K is 17.3 J/(K·mol of atoms) at constant volume, and 17.7 at constant pressure."]}, "run_times": {"this_calculation": ["The learned potential PET-OMat, relaxation (80 atoms): 53 s on 4 vCPUs (Intel Xeon).", "The learned potential PET-OMat, relaxation, and quasi-harmonic phonons in supercells (80-atom unit cell): 2.1 min on 16 vCPUs (Intel Xeon).", "Together these used 37 vCPU-minutes."]}}